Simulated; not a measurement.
{"what": "The least recoil energy that knocks Ge off a surface, as in sputtering and in the ion step of plasma atomic layer etching", "surface": "Ge(100)-(2×1), with one Cl on each dimer atom", "kick": "It's given to the Ge atom, along the outward normal.", "series": "Other records change the material, its ending, the modifier, its coverage, the kicked atoms or the angle.", "method": "Born–Oppenheimer molecular dynamics in plane-wave PAW DFT, with r²SCAN in VASP, a cutoff of 400 eV and no dipole correction. It has a shifted 2×2 mesh, Gaussian smearing of 0.08 eV, whose free energy it follows, and the PAW files Cl, Ge and H.", "search": "The kicked atoms are given one common velocity, and the rest start still, at 0 K. Velocity Verlet moves them on VASP's forces, with no thermostat and a time step that keeps each move under about 0.1 Å. As bonds stretch, the electrons are solved again from spin-polarised starts, and a lower state is taken. A trial near the threshold then goes back to about where that state became the lower. The energy that it still gains is added to the outward motion of the kicked atoms and their ligands. A trial ends once the leading atom has turned back, or has come clear, with whatever it carries, by 2.5 Å more than the covalent radii's sum and at least 4 Å, or by 0.8 Å less once it's over the whole slab and pulled by under 0.2 eV/Å. One that does neither in 1.6 ps or 700 steps, or that nears the slab's next image, counts as not leaving. One that is clear counts as leaving if it has energy to spare. That is its kinetic energy along the normal, less the binding that remains and the numerical drift of the total energy, of which a hot molecule, or one with atoms that weren't kicked, is charged only its rise's share. The binding comes from the slab and the fragment calculated apart, each neutral and as it stands. Kicks are tried until one that takes it off and one that doesn't lie within 6%. That assumes that a stronger kick never does less, which can fail where the atom runs into others or can take them with it. Where that seemed likely, a weaker kick was tried too.", "limits": "This is one site and one direction, and counts only the first flight. What leaves is taken to be neutral, and the electrons stay in their lowest state that was found. Their total spin is free to change, which a real flight may be too quick for, and would then cost more. There are no vibrations, which would spread the threshold, and no spin–orbit coupling, which would lower it for a heavy open-shell atom. It isn't the ion energy at which sputtering begins, since an ion passes on only part of its energy, and that has to be turned outwards.", "check_against_measurements": "Three thresholds in r²SCAN were checked against electron-beam damage. A threshold's largest part is the energy to free an atom, which was checked by 24 elements' cohesive energies, without zero-point or spin–orbit terms. In r²SCAN those are a mean of 0.36 eV (6%) off, and the differences between elements 0.51 eV (25%), of which 94% have the right sign. The three thresholds meet the marks that were set beforehand, but those differences miss theirs, of 20%, so a comparison between elemental solids is rough. Ge's own cohesive energy is 3.89 eV, 0.8% over its sublimation enthalpy at 298 K (CODATA, 1989). Its bonds to other elements weren't checked.", "slab": "Cl₈Ge₅₆H₁₆, over 128 Å². The slab was cut from the bulk crystal, with 7 atomic layers and an H-capped back. The lowest 2 layers and their H are held. Its lattice is r²SCAN+rVV10's, from our DFT code. Its free atoms were relaxed in r²SCAN in VASP, to a largest force of 0.03 eV/Å.", "threshold_in_r²SCAN": {"eV": 10.1, "between_eV": [9.877, 10.42], "found": "as the middle of those two kicks, to within 2.7%", "the_Ge_leaves_just_above_it_as": "Ge", "ratio_to_the_frozen_removal_energy": 1.4}, "the_kicked_atoms": {"about": "In r²SCAN, before the kick. Bonds are judged by distance, up to 1.25 times the covalent radii's sum, but none is counted between a compound's cations, and only one for an H on a non-metal.", "kicked_mass_Da": 72.6, "depth_of_the_Ge_under_the_highest_atom_Å": 3.28, "bonds_to_the_rest_Å": {"Ge–Ge": [2.45, 2.45, 2.46, 2.47]}, "in_the_way": "Going straight, a kicked Ge would pass 2.10 Å from Ge 48. They're 2.45 Å apart at rest, and their covalent radii sum to 2.40. So it probably has to squeeze past, and the threshold may not be a measure of its bonds alone.", "the_slab's_gap_on_these_k_points_eV": 1.35}, "frozen_removal_energy": {"about": "The energy to take the kicked atoms far away with every atom frozen, theirs and the slab's, as single points on the r²SCAN structure. The slab and the free atoms are each neutral, and each the lowest that a few starting spins led to. The other methods start from r²SCAN's electronic states, and only rVV10 has long-range dispersion. Nothing relaxes, so it's more than a desorption energy.", "eV": {"r²SCAN": 7.23, "r²SCAN+rVV10": 7.41, "PBEsol": 7.18, "RPBE": 6.02, "HSE06": 7.38}, "the_methods": "agree that it costs energy", "spread_eV": 1.39, "spread_%_of_r²SCAN's": 19.3, "moments_in_r²SCAN_μB": {"free Ge": 2, "the slab that is left": 0.0}}, "trials_in_r²SCAN": [{"kick_eV": 9.877, "outcome": "the Ge turned back", "after_fs": 335, "steps_calculated": 95, "highest_rise_Å": 5.72, "gained_by_changes_of_spin_state_eV": 0.06, "drift_of_the_total_energy_%_of_the_kick": -0.3}, {"kick_eV": 10.42, "outcome": "Ge leaves", "after_fs": 310, "steps_calculated": 98, "highest_rise_Å": 6.76, "kinetic_energy_along_the_normal_eV": 0.31, "binding_that_remains_eV": 0.3, "spare_eV": 0.07, "gained_by_changes_of_spin_state_eV": 0.02, "drift_of_the_total_energy_%_of_the_kick": -0.6}], "the_slowest_flight_that_left": {"about": "In r²SCAN, after the kick of 10.42 eV. The rise, the kinetic energy and the pull are along the normal, for the centre of mass of the kicked atoms with any ligands that hung on them, less any that have broken away. Their moment is that within the PAW spheres, which hold only part of it.", "columns": ["fs", "rise_Å", "kinetic_energy_eV", "the_cell's_potential_energy_eV", "pull_back_eV_per_Å", "moment_μB"], "rows": [[9.99, 0.51, 9.19, 1.2, 4.22, 0.0], [21.59, 1.05, 6.81, 3.18, 3.98, 0.0], [34.85, 1.57, 5.2, 3.88, 2.45, 0.0], [49.47, 2.08, 3.98, 4.62, 2.26, 0.0], [65.48, 2.57, 3.26, 5.1, 1.0, 0.0], [82.36, 3.05, 2.84, 5.41, 0.77, 0.0], [100.35, 3.53, 2.47, 5.87, 0.84, 0.0], [120.03, 4.02, 2.12, 6.51, 0.84, 0.33], [141.93, 4.51, 1.67, 7.3, 1.0, 0.4], [171.52, 5.07, 1.11, 7.8, 0.93, 0.5], [202.78, 5.56, 0.74, 7.7, 0.65, 0.59], [238.51, 6.02, 0.53, 7.91, 0.36, 0.66], [283.16, 6.5, 0.37, 8.21, 0.27, 0.68]], "hardest_pull_eV_per_Å": 4.68, "at_a_rise_of_Å": 0.69, "as_Ge_comes_clear": {"angle_from_the_normal_deg": 46, "kinetic_energy_of_its_sideways_motion_eV": 0.34, "kinetic_energy_of_the_slab_eV": 1.4, "largest_move_of_an_atom_of_the_slab_Å": 0.92}}, "least_energy_of_a_particle_that_could_give_the_kick": {"about": "By the kinematics of one elastic head-on collision, from the r²SCAN threshold. They hold only for one direct hit from behind the atom, as by an electron that has crossed a thin foil, and aren't thresholds for a plasma's ions.", "an_ion_eV": {"He": 51.3, "Ne": 14.9, "Ar": 11.1, "Kr": 10.2, "Xe": 11.1}, "an_electron_keV": 266.0}, "tests_of_the_method": {"The frozen removal energy in r²SCAN on a Γ-centred 3×3 mesh": {"eV": 7.27, "difference_eV": 0.04, "difference_%": 0.6}}, "structure": {"about": "In Å, with atoms counted from 0.", "cell": [[11.313, 0.0, 0.0], [0.0, 11.313, 0.0], [0.0, 0.0, 25.3]], "symbols": ["Ge", "Ge", "Ge", "Ge", "Ge", "Ge", "Ge", "Ge", "Ge", "Ge", "Ge", "Ge", "Ge", "Ge", "Ge", "Ge", "Ge", "Ge", "Ge", "Ge", "Ge", "Ge", "Ge", "Ge", "Ge", "Ge", "Ge", "Ge", "Ge", "Ge", "Ge", "Ge", "Ge", "Ge", "Ge", "Ge", "Ge", "Ge", "Ge", "Ge", "Ge", "Ge", "Ge", "Ge", "Ge", "Ge", "Ge", "Ge", "Ge", "Ge", "Ge", "Ge", "Ge", "Ge", "Ge", "Ge", "H", "H", "H", "H", "H", "H", "H", "H", "H", "H", "H", "H", "H", "H", "H", "H", "Cl", "Cl", "Cl", "Cl", "Cl", "Cl", "Cl", "Cl"], "positions": [[8.485, 5.657, 2.937], [0.0, 8.485, 2.937], [8.485, 0.0, 2.937], [0.0, 2.828, 2.937], [2.828, 5.657, 2.937], [5.657, 8.485, 2.937], [2.828, 0.0, 2.937], [5.657, 2.828, 2.937], [9.899, 4.243, 4.351], [1.414, 7.071, 4.351], [9.899, 9.899, 4.351], [1.414, 1.414, 4.351], [4.243, 4.243, 4.351], [7.071, 7.071, 4.351], [4.243, 9.899, 4.351], [7.071, 1.414, 4.351], [0.019, 5.638, 5.757], [2.848, 8.466, 5.757], [11.294, 0.02, 5.757], [2.808, 2.848, 5.758], [5.637, 5.676, 5.758], [8.465, 8.505, 5.758], [5.676, 11.294, 5.757], [8.504, 2.809, 5.757], [1.414, 4.243, 7.243], [4.242, 7.071, 7.243], [1.414, 9.9, 7.092], [4.242, 1.414, 7.093], [7.071, 4.243, 7.093], [9.899, 7.071, 7.093], [7.07, 9.9, 7.243], [9.899, 1.414, 7.243], [2.828, 5.657, 8.697], [5.656, 8.485, 8.697], [2.829, 0.0, 8.468], [5.657, 2.828, 8.468], [8.485, 5.656, 8.468], [0.0, 8.485, 8.468], [8.485, 0.001, 8.697], [0.0, 2.828, 8.697], [4.305, 4.181, 10.011], [7.133, 7.009, 10.01], [4.179, 9.961, 10.012], [7.008, 1.476, 10.012], [9.836, 4.304, 10.012], [1.352, 7.133, 10.012], [9.961, 9.838, 10.011], [1.477, 1.352, 10.011], [6.18, 5.135, 11.261], [9.009, 7.962, 11.26], [5.133, 0.523, 11.262], [7.96, 3.352, 11.263], [10.79, 6.179, 11.26], [2.304, 9.008, 11.263], [0.523, 10.791, 11.261], [3.351, 2.306, 11.262], [7.637, 4.809, 2.005], [9.333, 6.505, 2.005], [0.848, 9.333, 2.005], [10.465, 7.637, 2.005], [7.639, 10.467, 2.0], [9.331, 0.846, 2.0], [10.467, 1.982, 2.0], [0.846, 3.674, 2.0], [1.982, 4.81, 2.0], [3.674, 6.503, 2.0], [4.81, 7.639, 2.0], [6.503, 9.331, 2.0], [1.98, 10.465, 2.005], [3.676, 0.848, 2.005], [4.809, 1.98, 2.005], [6.505, 3.676, 2.005], [5.656, 5.659, 13.287], [8.486, 8.482, 13.288], [5.655, 0.003, 13.29], [8.482, 2.834, 13.291], [11.312, 5.66, 13.289], [2.824, 8.49, 13.292], [-0.001, 0.001, 13.288], [2.828, 2.826, 13.289]], "held_atoms": [0, 1, 2, 3, 4, 5, 6, 7, 8, 9, 10, 11, 12, 13, 14, 15, 56, 57, 58, 59, 60, 61, 62, 63, 64, 65, 66, 67, 68, 69, 70, 71], "kicked_atoms": [40], "direction_of_the_kick": [0, 0, 1], "moves_of_over_0.2_Å_by_the_end_of_the_trial_at_10.42_eV": {"Ge 24": [-0.13, -0.18, 0.06], "Ge 25": [0.18, 0.13, 0.06], "Ge 32": [0.19, -0.19, -0.32], "Ge 33": [0.15, -0.08, 0.34], "Ge 34": [0.02, 0.09, 0.26], "Ge 36": [-0.09, -0.02, 0.26], "Ge 39": [0.07, -0.15, 0.34], "Ge 40": [-2.04, 2.12, 6.75], "Ge 41": [-0.19, -0.28, 0.47], "Ge 43": [-0.08, 0.09, 0.18], "Ge 45": [0.15, -0.14, 0.06], "Ge 47": [0.28, 0.18, 0.47], "Ge 48": [-0.53, -0.48, 0.58], "Ge 50": [0.06, -0.02, 0.22], "Ge 51": [0.01, -0.05, 0.23], "Ge 54": [0.14, -0.08, 0.12], "Ge 55": [0.47, 0.51, 0.58], "Cl 72": [0.06, -0.42, 0.71], "Cl 73": [0.45, -0.12, 0.18], "Cl 74": [0.43, -0.49, -0.08], "Cl 75": [0.5, -0.43, -0.09], "Cl 76": [0.36, -0.19, -0.06], "Cl 77": [0.19, -0.38, -0.06], "Cl 78": [0.13, -0.45, 0.18], "Cl 79": [0.41, -0.12, 0.7]}}, "run_times": ["r²SCAN relaxation in VASP (80 atoms): 347 s on 32 vCPUs (Intel Xeon).", "single point in VASP (r²SCAN), 5 runs (79 to 80 atoms): 89 to 618 s each on 32 vCPUs (AMD EPYC, Intel Xeon).", "single points of a free atom or molecule in VASP, in several spin states (r²SCAN) (1 atoms): 32 s on 16 vCPUs (AMD EPYC).", "a leg of a r²SCAN trajectory in VASP, 7 runs (80 atoms): 3,088 to 6,456 s each on 32 vCPUs (AMD EPYC, Intel Xeon).", "single points in VASP (r²SCAN, r²SCAN+rVV10, PBEsol, RPBE), 2 runs (79 to 80 atoms): 145 to 538 s each on 32 vCPUs (AMD EPYC, Intel Xeon).", "single points of a free atom or molecule in VASP, in several spin states (r²SCAN, r²SCAN+rVV10, PBEsol, RPBE) (1 atoms): 58 s on 16 vCPUs (Intel Xeon).", "r²SCAN single point in VASP, with Bader's charges by critic2 (80 atoms): 142 s on 32 vCPUs (AMD EPYC).", "single points in VASP (r²SCAN, HSE06), 2 runs (79 to 80 atoms): 995 to 2,411 s each on 32 vCPUs (AMD EPYC).", "single points of a free atom or molecule in VASP, in several spin states (r²SCAN, HSE06) (1 atoms): 72 s on 16 vCPUs (AMD EPYC)."]}